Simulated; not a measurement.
{"formula": "CrRu3", "space_group": "P6_3/mmc", "property": "magnetic ground state among collinear orders", "method": {"name": "r²SCAN", "program": "dft", "known_error": "On metals of V to Ni other than oxides and halides in our tests, it told rightly whether a magnet has a net moment or is an antiferromagnet in 82 of 96, made strong magnets' net moments 14% too large on average, and gave moments to 13 of 22 that have no magnetic order. Its competing phases and elements may have used any of our builds. Put on one zero, their energies agreed within 0.13 meV per atom in nine of ten, but about one magnetic run in fifty ended in another state."}, "notes": ["The moments are spins alone, and a site's is that within a sphere whose radius is about 0.4 of its atom's shortest bond.", "The polarisation is averaged over about 0.1 eV.", "Moments that are too large can reverse the polarisation's sign, as they do in iron.", "r²SCAN puts the magnetic metals Cr, Fe and Co too low in energy beside many of their compounds, so one that has been made can seem unstable, most of all where that element is among its competing phases.", "In our tests r²SCAN made most magnetic metals' net moments too large, a few by over half. A weak moment can be several times too large, and even a large one may not be real."], "caution": "Some of these results are doubtful; see the notes after them.", "structure": {"cell": {"a": 5.392, "c": 4.26}, "sites": [["Cr", "2c", "1/3", "2/3", 0.25], ["Ru", "6h", 0.8322, 0.6644, 0.25]], "relaxed_in": "r²SCAN", "starting_structure": "a calculated one, made by putting other elements into a structure from the Materials Project or the Crystallography Open Database and relaxing it with the learned potential PET-OMat"}, "values": {"magnetic_order": "ferrimagnetic", "kind_of_order_is_decided_in_this_method": true, "net_moment_μB_per_formula_unit": 0.8, "magnetisation_T": 0.17, "site_moments_μB": {"Cr": 2.39, "Ru": -0.58}, "spin_polarisation_at_fermi_level_percent": 3, "list_of_orders": [{"order": "parallel spins on Cr with Ru opposed", "energy_meV_per_magnetic_atom": 0}, {"order": "spins opposed in half of the Cr–Cr pairs at 3.77 Å and none at 5.39 Å", "energy_meV_per_magnetic_atom": 75}, {"order": "spins opposed in half of the Cr–Cr pairs at 3.77 Å and 2/3 at 5.39 Å (1.9 μB on Cr)", "energy_meV_per_magnetic_atom": 158}, {"order": "spins opposed in 1/3 of the Cr–Cr pairs at 3.77 Å and 2/3 at 5.39 Å (1.9 μB on Cr)", "energy_meV_per_magnetic_atom": 188}, {"order": "spins opposed in all of the Cr–Cr pairs at 3.77 Å and none at 5.39 Å (1.9 μB on Cr)", "energy_meV_per_magnetic_atom": 211}]}, "ground_state": {"method": "r²SCAN", "program": "dft", "energy_above_hull_meV_per_atom": 41}, "notes_on_the_results": {"notes": ["By their coarse meshes of k-points, the list's energies can be several meV off.", "This is the lowest state found from eight collinear starts. The list's distances and energies, per Cr, are from rougher runs with fewer k-points, on the structure relaxed from parallel spins. With the two compared states relaxed and with the full k-points, the best other state whose large spins aren't parallel lies 66 meV per Cr higher. The list leaves out further states, from +222 up."]}}